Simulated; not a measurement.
{"formula": "CuInSb2S5", "space_group": "Cmc2_1", "property": "spin–orbit splittings at the band edges", "method": {"name": "r²SCAN with spin–orbit coupling", "program": "dft", "known_error": "In our tests on 11 semiconductors with no atom heavier than tellurium, r²SCAN's split-off energies were typically 5% under the measured ones (in Carrier and Wei, arXiv:cond-mat/0403409), while its gaps are usually too narrow, and its spin splittings have had only one test against measurement (Sakano et al., arXiv:1205.3005)."}, "notes": ["The bands, and so the gap, were made self-consistent with spin–orbit coupling, with no atom moved.", "The remaining notes are on the crystal's structure and ground state.", "r²SCAN puts Cu's and Ag's filled d levels too high, so such a compound's gap is typically 0.6 to 1.1 eV too narrow, and can close."], "caution": "Some of these results are doubtful; see the notes after them.", "values": {"r²SCAN_gap_without_the_coupling_eV": 0.73, "r²SCAN_gap_with_the_coupling_eV": 0.71, "valence_top_at": "Γ", "conduction_bottom_at": "Γ", "valence_spin_splitting_meV": 0, "valence_spin_splitting_coefficient_α_eV_Å": 0.11, "conduction_spin_splitting_meV": 0, "conduction_spin_splitting_coefficient_α_eV_Å": 0.14}, "structure": {"cell": {"a": 3.748, "b": 17.716, "c": 12.089}, "sites": [["Cu", "4a", 0, 0.0635, 0], ["In", "4a", 0, 0.2774, 0.4442], ["Sb", "4a", 0, 0.3991, 0.2075], ["Sb", "4a", 0, 0.406, 0.8001], ["S", "4a", 0, 0.0042, 0.1671], ["S", "4a", 0, 0.1325, 0.4392], ["S", "4a", 0, 0.1854, 0.0698], ["S", "4a", 0, 0.2032, 0.7824], ["S", "4a", 0, 0.4647, 0.3965]], "relaxed_in": "r²SCAN", "starting_structure": "a calculated one from the Alexandria database"}, "ground_state": {"method": "r²SCAN", "program": "dft", "energy_above_hull_meV_per_atom": 74, "magnetic_order": "none"}, "notes_on_the_results": {"notes": ["r²SCAN's gap with the coupling, 0.71 eV, is well under HSE06's with spin–orbit coupling, 1.38, which can make the spin splittings many times too large.", "Without the coupling, neither edge is a threefold level that lies clear of the other bands, so no split-off energy is given.", "Spins at the valence edge: the band's two branches lie within 1 meV of each other. Near Γ they part by 2αk, with a linear coefficient α of 0.11 eV Å along [1 0 0] and next to nothing across it. The spins keep mostly to one axis, along [0 1 0]. Their component along it makes up 100% of their squared length, with each direction of k weighted by its splitting squared. Rashba's pattern makes up 51% of the spins' squared length, with the same weights.", "Spins at the conduction edge: the band's two branches lie within 1 meV of each other. Near Γ they part by 2αk, with a linear coefficient α of 0.14 eV Å along [0 1 0] and next to nothing across it. The spins keep mostly to one axis, along [1 0 0]. Their component along it makes up 99% of their squared length, with each direction of k weighted by its splitting squared. Rashba's pattern makes up 57% of the spins' squared length, with the same weights."]}, "run_times": {"this_property": ["r²SCAN+SOC single point with band energies (18 atoms, 81 k-points, with a search for the band edges over many further k-points): 95 s on 16 vCPUs (AMD EPYC)."]}}